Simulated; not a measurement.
{"formula": "Mg2RhPd9", "space_group": "P4/mmm", "property": "electric field gradients and quadrupole couplings", "method": {"name": "r²SCAN", "program": "our DFT code", "known_error": "In our tests on 74 crystals, none a known magnet or with a U, 83 quadrupole couplings lay typically 10% from the measured ones, but small ones can be far off, and in four salts with nearly degenerate d orbitals Fe's Mössbauer splittings were mostly 1.6 to 3 times too large."}, "notes": ["The gradients are for atoms at rest. Vzz is the tensor's principal value of largest size. A coupling is the size of eQVzz/h, for the isotope's tabulated quadrupole moment Q (Stone, IAEA, INDC(NDS)-0833, 2021). A site's number counts its element's sites in the structure's order.", "The gradients are those of the magnetic state, whose order, uneven filling of the orbitals or slight distortion can give a site a gradient or an asymmetry that the structure's symmetry forbids. Where it makes a site's atoms differ, the largest is given. An NQR line leaves out the hyperfine field of that order, which would split it.", "The remaining notes are on the crystal's structure and ground state.", "r²SCAN can give a metal moments that are too large, or that the real one lacks, and can choose the wrong order."], "caution": "Some of these results are doubtful; see the notes after them.", "values": {"sites": {"Mg": {"Vzz_1e21_V_per_m2": 0.05, "asymmetry": 0.0, "Vzz_axis": "along c", "isotope": "25Mg", "quadrupole_coupling_size_MHz": 0.263, "highest_NQR_line_MHz": 0.079}, "Rh": {"Vzz_1e21_V_per_m2": -1.24, "asymmetry": 0.0}, "Pd1": {"Vzz_1e21_V_per_m2": -2.08, "asymmetry": 0.0, "isotope": "105Pd", "quadrupole_coupling_size_MHz": 33.2, "highest_NQR_line_MHz": 9.97}, "Pd2": {"Vzz_1e21_V_per_m2": -3.62, "asymmetry": 0.58, "isotope": "105Pd", "quadrupole_coupling_size_MHz": 57.7, "highest_NQR_line_MHz": 16.4}, "Pd3": {"Vzz_1e21_V_per_m2": -3.58, "asymmetry": 0.0, "isotope": "105Pd", "quadrupole_coupling_size_MHz": 57.2, "highest_NQR_line_MHz": 17.2}, "Pd4": {"Vzz_1e21_V_per_m2": -1.82, "asymmetry": 0.84, "isotope": "105Pd", "quadrupole_coupling_size_MHz": 29.0, "highest_NQR_line_MHz": 7.87}}}, "structure": {"cell": {"a": 3.903, "c": 11.817}, "sites": [["Mg", "2g", 0, 0, 0.334], ["Rh", "1a", 0, 0, 0], ["Pd", "1c", 0.5, 0.5, 0], ["Pd", "2e", 0, 0.5, 0.5], ["Pd", "2h", 0.5, 0.5, 0.3318], ["Pd", "4i", 0, 0.5, 0.164]], "relaxed_in": "r²SCAN", "starting_structure": "a calculated one from the Alexandria database"}, "ground_state": {"method": "r²SCAN", "program": "our DFT code", "energy_above_hull_meV_per_atom": 38, "magnetic_order": "antiferromagnetic", "kind_of_order_is_decided_in_this_method": false}, "notes_on_the_results": {"notes": ["The gradient at Pd1, Pd2, Pd3 and Pd4 is what is left of large parts that cancel. In our repeats of gradients over 0.3 × 10²¹ V/m² that passed our other checks, our DFT code's and VASP's sizes differed by over a quarter at 3 of 36 sites of Pd and 12 of 55 of Pt.", "At Rh, Pd1, Pd2, Pd3 and Pd4, a coarser mesh of k-points may change the gradient by up to a quarter, or by 0.04 × 10²¹ V/m² where it is small.", "Where the asymmetry is near 1, Vzz's sign and axis say little.", "The remaining notes are on the crystal's structure and ground state.", "The magnetic order is undecided, since the lowest states are too close to rank with confidence.", "The ground state leaves out spin–orbit coupling, which is strong on Rh, and can change or remove the moments, and with them the order and any gap."]}, "run_times": {"this_property": ["Our DFT code, r²SCAN single point with electric field gradients, 2 runs (24 atoms, spin-polarised): 78 s (324 k-points) and 1.7 min (512 k-points) on 16 vCPUs (Intel Xeon)."]}}